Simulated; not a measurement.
{"molecule": "1,3,5-C6H3F3", "what": "The cross section and rate for the ionisation of 1,3,5-trifluorobenzene by electrons, with its polarisability, in the gas", "formula": "C6H3F3", "smiles": "Fc1cc(F)cc(F)c1", "about": "Each species is calculated as one molecule in vacuum, in its lowest form found. Molecules are chosen to fill series, and some have never been made.", "series": ["The ions of fluorobenzenes, in the gas"], "method": {"structure": "The lowest form found of the neutral, a singlet, from starts that the learned potential OrbMol-v2 proposed. It was relaxed in ωB97X-D3(BJ), in PySCF.", "cross_section": "The binary-encounter-Bethe (BEB) model of Kim and Rudd (Phys. Rev. A 50, 3954), a formula with no fitted constant, on the binding and kinetic energies of Hartree–Fock orbitals from PySCF 2.15.1. Those are in def2-TZVP. The level with the largest share (99%) of the orbital that ωB97X-D3(BJ)'s ion lacks is moved to ωB97M-V's vertical ionisation energy, as is any that lies above that, and the others keep Hartree–Fock's energies, which are often too deep. The rates depend strongly on those levels, so they're rougher than the peak. It's the total over all the ions that a collision gives, but leaves out excitation followed by autoionisation. Orbitals of like energies are listed together.", "on_G₀W₀'s_levels": "The same sum, on ωB97X-D3(BJ)'s orbitals in that basis, with their binding energies from PySCF's G₀W₀ (density-fitted, by analytic continuation), and with no level moved. Each estimates a band of the photoelectron spectrum, without spin–orbit coupling, though beyond about 20 eV a real band often breaks up into satellites. Levels that DFT puts deeper than 40 eV only keep DFT's energies, and are marked so. A level's make-up is Löwdin's, in the free atoms' orbitals.", "dipole_and_polarisability": "ωB97M-V without its VV10 term, in PySCF, with all electrons in x2c-TZVPPall and diffuse functions. The polarisability is the electronic part alone, from the dipole in small static fields."}, "checks_against_measurements": ["On 13 measured peak cross sections of main-group molecules (etchants, CO2 and halides of Si, Ga, Ge and Sn), BEB on Hartree–Fock's levels is off by a mean of 1.54 Å² (20.6%), and it misses the limits that were set beforehand (20% in values, 50% in their differences, and 85% of those with the right sign). Its mean signed error is -9.8%, and its largest is 3.71 Å². Its differences between related molecules are 38% off, and 10 of the 11 that are clearly not zero have the right sign. On those 13, BEB on G₀W₀'s levels is off by 22.7%, and misses the limits too. On 7 more (alcohols, oxides of nitrogen and C2H2), which are too few to judge, the two are off by 12.5% and 20.6%, or 16.1% and 19.5% with a rough value for SiMe4.", "The rates, and the cross sections away from the peak, aren't checked.", "On 240 measured photoelectron bands up to 20 eV, of 50 small closed-shell molecules with no metal (matched in order), G₀W₀ is off by a mean of 0.24 eV (1.6%) and at most 1.0 eV, which passes the limit of 3% that was set beforehand. On 58 measured first bands of closed shells, many with heavy atoms, G₀W₀ is off by a mean of 0.15 eV (1.3%) and at most 0.5 eV, which passes the limit of 3% that was set beforehand. Radicals' aren't checked.", "On 16 measured polarisabilities (of hydrides, halides, three metallocenes and OsO4), ωB97M-V is off by a mean of 0.31 Å³ (3.6%), which passes the limit of 6% that was set beforehand, as do its trends. Its mean signed error is -2.2%, and its largest is 0.93 Å³. Its differences between related molecules are 11% off, and 23 of the 23 that are clearly not zero have the right sign."], "vertical_ionisation_energy_eV": {"ωB97M-V": 9.77, "PBE0-D3(BJ)": 9.7, "r²SCAN-D4": 9.55, "B2GP-PLYP-D3(BJ)": 9.84, "CCSD(T)": 9.94}, "Hartree–Fock_orbitals_[binding_eV,kinetic_eV,electrons]": [[10.0, 36.3, 4, "moved to the ionisation energy"], [14.3, 40.1, 2], [15.6, 45.7, 4], [16.0, 71.8, 2], [18.1, 69.9, 4], [19.5, 32.5, 2], [19.5, 75.2, 10], [21.2, 58.6, 2], [21.8, 73.8, 2], [24.2, 56.8, 4], [28.8, 50.0, 4], [32.6, 44.7, 2], [44.9, 100.1, 6], [307.8, 435.9, 12], [716.4, 1013.4, 6]], "BEB_cross_section_Å²": {"10 eV": 0.0575, "12 eV": 0.589, "15 eV": 1.36, "20 eV": 3.04, "30 eV": 6.88, "50 eV": 11.0, "70 eV": 12.4, "100 eV": 12.8, "200 eV": 11.0, "500 eV": 6.93, "1000 eV": 4.33}, "its_peak": {"eV": 94, "Å²": 12.8}, "BEB_rate_coefficient_for_Maxwellian_electrons_m³_per_s": {"kT = 2 eV": {"value": 2.6e-16, "with_the_methods'_highest_and_lowest_ionisation_energies": [2.4e-16, 3e-16]}, "kT = 3 eV": {"value": 2e-15, "with_the_methods'_highest_and_lowest_ionisation_energies": [1.8e-15, 2.2e-15]}, "kT = 5 eV": {"value": 1.3e-14, "with_the_methods'_highest_and_lowest_ionisation_energies": [1.2e-14, 1.3e-14]}, "kT = 10 eV": {"value": 7e-14, "with_the_methods'_highest_and_lowest_ionisation_energies": [6.9e-14, 7.2e-14]}}, "on_G₀W₀'s_levels": {"G₀W₀_levels_[binding_eV,kinetic_eV,electrons,make-up]": [[9.8, 42.3, 4, "84% C 2p"], [12.9, 54.6, 2, "55% C 2p, 40% F 2p"], [13.9, 79.7, 2, "67% F 2p, 29% C 2p"], [14.2, 59.6, 4, "50% C 2p, 35% F 2p"], [15.9, 64.7, 4, "55% F 2p, 25% C 2p"], [16.7, 75.2, 4, "82% F 2p"], [17.0, 58.8, 2, "57% F 2p, 40% C 2p"], [17.5, 68.7, 4, "53% F 2p, 38% C 2p"], [17.8, 36.7, 2, "40% C 2p, 33% H 1s"], [18.6, 51.6, 2, "65% C 2p, 32% F 2p"], [19.7, 72.9, 2, "65% F 2p, 21% C 2p"], [21.4, 57.9, 4, "38% C 2p, 27% F 2p"], [24.7, 51.3, 4, "52% C 2s, 30% C 2p"], [27.7, 45.7, 2, "61% C 2s, 27% C 2p"], [38.5, 99.6, 6, "76% F 2s"], [281.5, 435.4, 12, "99% C 1s", "DFT's"], [674.6, 1012.8, 6, "100% F 1s", "DFT's"]], "BEB_cross_section_Å²": {"10 eV": 0.0339, "12 eV": 0.506, "15 eV": 1.38, "20 eV": 3.69, "30 eV": 8.24, "50 eV": 12.8, "70 eV": 14.4, "100 eV": 14.7, "200 eV": 12.6, "500 eV": 7.86, "1000 eV": 4.89}, "its_peak": {"eV": 92, "Å²": 14.7}, "BEB_rate_coefficient_for_Maxwellian_electrons_m³_per_s": {"kT = 2 eV": 2.5e-16, "kT = 3 eV": 2.1e-15, "kT = 5 eV": 1.4e-14, "kT = 10 eV": 8.2e-14}, "agreement": "Its first level, at 9.85 eV, is 1% above ωB97M-V's vertical ionisation energy. Its peak is 15% above that on Hartree–Fock's levels, and its rate at kT = 3 eV is 5% above theirs."}, "in_ωB97M-V": {"dipole_moment_D": 0.0, "mean_polarisability_Å³": 10.3}, "atoms_in_ωB97X-D3(BJ)_Å": "F 0.000 0.000 0.000; C -1.268 0.436 -0.062; C -1.494 1.801 -0.055; C -2.814 2.214 -0.121; F -3.071 3.530 -0.115; C -3.881 1.335 -0.191; C -3.577 -0.015 -0.193; F -4.587 -0.895 -0.261; C -2.283 -0.501 -0.129; H -0.680 2.511 0.000; H -4.902 1.687 -0.243; H -2.076 -1.563 -0.132", "run_times": ["ωB97X-D3(BJ) relaxations of a neutral species, with its vibrations, and its single points in four functionals and with spin–orbit coupling, and its ions at that structure, its Hartree–Fock orbitals and its dipole in small fields, in PySCF (12 atoms): 635 s on 8 vCPUs (AMD EPYC).", "ωB97X-D3(BJ) single points of a neutral and its cation, with the neutral's Hartree–Fock orbitals and G0W0 levels, in PySCF (12 atoms): 66 s on 8 vCPUs (Intel Xeon)."]}